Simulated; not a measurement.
{"formula": "FeSe", "space_group": "Cmme", "property": "the elastic constants, and the bulk, shear and Young's moduli, in a hybrid", "method": {"name": "small strains in a hybrid, starting from the crystal as relaxed in r²SCAN0", "program": "dft", "run_in": "r²SCAN0", "as_run": ["The DFT code strained the relaxed crystal in r²SCAN0. Its stresses aren't corrected for its coarse k-mesh, since we make no such correction for a magnetic insulator."], "by_quantity": ["bulk modulus: r²SCAN0, Hill's mean", "elastic constant C₁₁, elastic constant C₁₂, elastic constant C₁₃, elastic constant C₃₃, elastic constant C₄₄, elastic constant C₆₆: r²SCAN0; in the listed cell's axes, as a mean over any domains of the calculated Cmme structure"], "in_general": "The crystal is strained slightly along each independent direction, in the hybrid that relaxed it and its own magnetic order. Each cell's atoms are relaxed on a coarse k-mesh, and r²SCAN's change of stress on a fine one corrects for that, except in a magnetic or correlated insulator, or where a strain nearly closes r²SCAN's gap. The moduli are Hill's means at 0 K. The DFT code relaxes the crystal and each strained cell's atoms, and gives the stresses. Our own scripts combine them and fit the constants."}, "notes": ["The DFT code strained the relaxed crystal in r²SCAN0. Its stresses aren't corrected for its coarse k-mesh, since we make no such correction for a magnetic insulator."], "caution": "Some of these results are doubtful; see the notes after them.", "structure": {"cell": {"a": 5.41, "b": 5.894, "c": 5.852}, "sites": [["Fe", "4a", 0.25, 0, 0], ["Se", "4g", 0, 0.25, 0.2477]], "relaxed_in": "r²SCAN0", "starting_structure": "a measured one from the Crystallography Open Database"}, "values": {"bulk_modulus_in_GPa": 20, "shear_modulus_in_GPa": 13, "Young's_modulus_in_GPa": 33}, "notes_on_the_results": {"notes": ["Elastic constants in GPa (atoms relaxed under strains of about 1%, x along a and y in the plane of a and b): C₁₁ = 90.1, C₁₂ = 15.1, C₁₃ = 7.6, C₂₂ = 83.7, C₂₃ = 5.6, C₃₃ = 12.8, C₄₄ = 5.4, C₅₅ = 8.2, C₆₆ = 20.4.", "A polycrystal, by Hill's mean: bulk modulus 19.5 GPa, shear modulus 13.5 GPa, Young's modulus 32.9 GPa, Poisson's ratio 0.22. The crystal is so anisotropic that the mean is only a rough guide, since Reuss's and Voigt's bounds put the bulk modulus between 12.0 and 27.0 GPa and the shear modulus between 9.6 and 17.3 GPa."]}, "run_times": {"this_calculation": ["r²SCAN0 relaxation in a fixed cell for the elastic constants, 7 runs (8 atoms, 48 k-points, spin-polarised): from 31 s (3 steps) to 2.6 min (5 steps) on 16 vCPUs, summing to 6.2 min."]}}